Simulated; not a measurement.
{"formula": "Rb2NaIrBr6", "space_group": "P-3m1", "property": "band gap", "method": {"name": "HSE06, without phonons or spin–orbit coupling, but for the values that name the coupling", "program": "dft", "known_error": "In our tests on nine compounds of Pd, Pt or Ir without moments, none an oxide, fluoride or chloride, HSE06 missed the measured gap by 0.3 eV on average, either way."}, "notes": ["If this gap lies between the filled and the empty d levels of Ir, excitations within that shell can absorb light far below it.", "The change that spin–orbit coupling makes to the gap is from HSE06 made self-consistent with it."], "structure": {"cell": {"a": 7.327, "c": 6.76}, "sites": [["Rb", "2d", "1/3", "2/3", 0.2983], ["Na", "1a", 0, 0, 0], ["Ir", "1b", 0, 0, 0.5], ["Br", "6i", 0.1627, 0.8373, 0.7116]], "relaxed_in": "r²SCAN+rVV10", "starting_structure": "a calculated one, made by putting other elements into a structure from the Materials Project or the Crystallography Open Database and relaxing it with the learned potential PET-OMat"}, "values": {"band_gap_eV": 3.05, "gap_type": "indirect", "valence_top_at": "M", "conduction_bottom_at": "L", "least_direct_gap_eV": 3.1, "least_direct_gap_at": "L", "band_gap_with_spin_orbit_eV": 2.9, "gap_type_with_spin_orbit": "direct, or nearly so", "least_direct_gap_with_spin_orbit_eV": 2.9}, "ground_state": {"method": "r²SCAN+rVV10", "program": "dft", "energy_above_hull_meV_per_atom": 7, "band_gap_eV": 1.96, "band_gap_with_spin_orbit_eV": 1.81, "magnetic_order": "none"}, "run_times": {"this_property": ["HSE06 single point with band energies, 2 runs (10 atoms): 9 s (18 k-points, bands at 2 k-points) and 15 s (48 k-points, bands at 1 k-point) on 16 vCPUs.", "HSE06+SOC single point with band energies (10 atoms, 18 k-points, bands at 2 k-points): 68 s on 16 vCPUs (AMD EPYC).", "Together these used 25 vCPU-minutes."]}}